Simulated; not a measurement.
{"formula": "PtS", "space_group": "P4_2/mmc", "property": "relaxed structure and ground state", "method": {"name": "PBE+D3", "program": "dft", "in_general": "The crystal is relaxed with density functional theory in a plane-wave PAW code, using PBE+D3, with spin. That is PBE, a GGA functional, with the D3(BJ) correction for dispersion forces. DFT starts from a learned potential's guess (PET-MAD or PET-OMat) where that lies near the starting structure, and from the starting structure too where the guess goes far. A few collinear magnetic orders are tried wherever a moment survives, and the relaxation keeps the starting symmetry unless such an order lowers it. All this is at 0 K, for perfectly ordered crystals, without zero-point energy, spin–orbit coupling or a Hubbard U."}, "structure": {"cell": {"a": 3.473, "c": 6.114}, "sites": [["Pt", "2c", 0, 0.5, 0], ["S", "2e", 0, 0, 0.25]], "relaxed_in": "PBE+D3", "starting_structure": "a measured one from the Crystallography Open Database", "before_relaxation": {"space_group": "P4_2/mmc", "cell": {"a": 3.47, "c": 6.1}, "sites": [["Pt", "2c", 0, 0.5, 0], ["S", "2e", 0, 0, 0.25]]}}, "values": {"volume_Å3_per_atom": 18.44, "density_g_per_cm3": 10.23, "formation_energy_eV_per_atom": -0.424, "band_gap_eV": 0.5, "least_direct_gap_eV": 0.5, "magnetic_order": "none"}, "measured": ["Measured at an unlisted temperature: a = 3.470 Å and c = 6.100 Å (Bannister, Mineralogical Magazine and Journal of the Mineralogical Society, 1932; COD 1011334). Cells that old were often given in kX units, and so may be 0.2% too short. The relaxed volume is 0.4% larger."], "notes_on_the_results": {"notes": ["Relaxed PtS: space group P4_2/mmc, 4 atoms in the primitive cell, 18.44 Å³ per atom, 10.23 g/cm³", "Neighbours: Pt has 4 S at 2.31 Å [PtS₄ square, angles 83 to 97°]. S has 4 Pt at 2.31 Å. The shortest Pt–Pt distance is 3.47 Å.", "Formation energy: −0.424 eV per atom, from fcc Pt (space group Fm-3m) and orthorhombic S₈ (space group Fddd).", "Magnetism: no moments survive from a start with parallel spins.", "Band gap (PBE+D3): 0.50 eV, direct, at M."]}, "run_times": {"this_calculation": ["PBE+D3 single point, 3 runs (4 atoms): from 1 s (486 k-points) to 4 s (128 k-points, spin-polarised) on 4 vCPUs (AMD EPYC), summing to 7 s.", "PBE+D3 relaxation (4 atoms, 294 k-points, 4 steps): 4 s on 4 vCPUs (AMD EPYC).", "PBE+D3 single point with band energies, 3 runs (4 atoms, 294 k-points): from 2 s (bands at 11 k-points) to 3 s (bands at 167 k-points) on 4 vCPUs (AMD EPYC), summing to 7 s.", "s-dftd3, D3 dispersion energies at several volumes (4 atoms): 1 s on 4 vCPUs (AMD EPYC).", "Together these used 76 vCPU-seconds."]}}